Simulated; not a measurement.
{"formula": "MgHf2O5", "space_group": "Cmcm", "property": "point defect", "of": {"defect": "Mg on Hf's site"}, "method": {"name": "r²SCAN supercell at one k-point, searched from several starting structures in PBEsol, relaxed in VASP, given its energies by single points in our DFT code, corrected for its size, and set against HSE06's band edges", "program": "VASP 6.6.1 for the supercells' structures, with our DFT code for their energies, our DFT code for the band edges and the permittivity, and pydefect 0.10.1 for the correction", "known_error": "This sort of defect wasn't checked systematically, but donors' levels deeper than 0.1 eV were 0.4 eV from measured ones on average, and anion vacancies' 0.6 eV; formation energies were 0.5 eV off for Schottky and Frenkel pairs, nearly all in halides, and a like calculation of neutral oxygen vacancies was 0.8 eV off. All those tests but the oxygen vacancies' had VASP's energies for the supercells, and not our DFT code's. The cells weren't relaxed again in our DFT code, which would usually change the energies only slightly. A capture's relaxation and emission peak are more sensitive to that."}, "notes": ["Charges from +2 to −2 were calculated, in a supercell of 80 atoms whose images lie 10.3 Å apart. There, at one mean-value k-point, away from Γ, VASP relaxed 18 defect structures with PBEsol, and then, with r²SCAN, the best at each charge that the defect held. A relaxation stops, often at its first step in the second functional, once it is predicted to gain under 4 meV more in the first or 8 meV in the second, and that gain is counted. One that runs out of steps may have up to 50 meV left. The size correction (after Kumagai and Oba) uses a static permittivity of 11.0 to 13.0 by axis.", "The remaining notes are on the crystal's structure and ground state.", "The gap in r²SCAN is typically 20 to 30% too narrow, by our tests."], "caution": "Some of these results are doubtful; see the notes after them.", "values": {"host_band_gap_eV": 6.45, "stable_charges": [0, -1, -2], "further_charges_may_be_stable": true, "transition_levels": [{"charges": "0/-1", "above_valence_band_eV": 1.72, "below_conduction_band_eV": 4.73}, {"charges": "-1/-2", "above_valence_band_eV": 1.8, "below_conduction_band_eV": 4.65}], "formation_energy_with_fermi_level_at_valence_band_top_eV": {"0": 3.07, "-1": 4.79, "-2": 6.59}, "formation_energy_with_fermi_level_in_mid_gap_eV": 0.14, "growth_for_these_energies": {"favours_the_defect": "most", "chemical_potentials_from_elements_at_0_K_eV": {"Mg": -4.85, "Hf": -9.21}, "in_equilibrium_with": ["the phases into which the crystal would decompose, in its place", "O₂ gas at 1000 K and 1 bar", "solid HfO₂ from the Materials Project", "solid MgO from the Materials Project"]}, "opposite_growth": {"chemical_potentials_from_elements_at_0_K_eV": {"Mg": -0.28, "Hf": -0.06}, "in_equilibrium_with": ["the phases into which the crystal would decompose, in its place", "solid HfO₂ from the Materials Project", "solid MgO from the Materials Project", "solid Hf₆O (structure by analogy)"], "adds_to_formation_energy_eV": 4.57}, "unpaired_electrons": {"0": 0, "-1": 1, "-2": 0}, "capture_of_a_carrier": {"charge_before": -1, "captures": "electron", "zero_phonon_line_eV": 4.65, "relaxation_energy_eV": null, "mean_phonon_energy_meV": null, "huang_rhys_factor": null, "classical_barrier_to_nonradiative_capture_eV": null, "emission_peak_if_radiative_eV": null, "emission_width_at_300_K_eV": null}}, "structure": {"cell": {"a": 3.953, "b": 10.297, "c": 10.407}, "sites": [["Mg", "4c", 0, 0.1854, 0.25], ["Hf", "8f", 0, 0.1369, 0.5684], ["O", "4c", 0, 0.7717, 0.25], ["O", "8f", 0, 0.0491, 0.1136], ["O", "8f", 0, 0.3063, 0.0672]], "relaxed_in": "r²SCAN", "starting_structure": "a guess, made by putting other elements into another crystal's structure, and relaxing or resizing it with learned potentials"}, "ground_state": {"method": "r²SCAN", "program": "our DFT code", "energy_above_hull_meV_per_atom": 42, "magnetic_order": "none"}, "notes_on_the_results": {"notes": ["Aligned by the mean electrostatic potential, HSE06's valence-band top lies 0.73 eV below r²SCAN's, and its conduction-band bottom 0.25 eV above r²SCAN's, whose gap is 5.47 eV with the supercell's settings. These values leave out spin–orbit coupling, which hardly changes the ground state's gap. Unless it is said below, a deep level stays put while those edges move, so its depth changes by that edge's shift.", "The formation energies and levels are from single points in our DFT code with r²SCAN, at the same k-point, on the structures that VASP relaxed: the perfect cell's and the defect's at charges of +2, +1, 0, −1 and −2. The elements' energies are our DFT code's too, as the chemical potentials are. The structures, the spins, the orbitals that decide which states count and the relaxation that follows a capture are VASP's. So are r²SCAN's own gap and band edges above, and the energy by which the perfect crystal traps a carrier, which therefore compares only roughly with the energies here.", "At a charge of −2, it has 6 O at 2.00 to 2.40 Å, where Hf had 6 O at 1.97 to 2.24 Å. At a charge of −1, with one unpaired electron and 82% of the atoms' spin on two O, it has 6 O at 1.98 to 2.34 Å, where Hf had 6 O at 1.97 to 2.24 Å. At a charge of 0, it has 5 O at 1.93 to 2.07 Å, where Hf had 6 O at 1.97 to 2.24 Å (of which 1 O is now 2.72 Å away), and lies 0.5 Å off the site, and one O atom has moved 1.2 Å off its site, and two O have formed a bond of 1.54 Å. At a charge of +1, with one unpaired electron and 77% of the atoms' spin on two O, it has 5 O at 1.92 to 2.02 Å, where Hf had 6 O at 1.97 to 2.24 Å (of which 1 O is now 2.83 Å away), and lies 0.6 Å off the site, and one O atom has moved 1.4 Å off its site, and two O have formed a bond of 1.39 Å.", "These energies put the crystal 42 meV per atom above its competing phases of other formulas, so it is taken as level with them, which narrows the chemical potentials' range or fixes them.", "At a charge of −1 the defect can capture an electron from the conduction-band bottom, which frees 4.65 eV. The energy that the atoms then give to phonons is too sensitive to the small forces that were left on the initial structure, so it isn't given, and nor is what follows from it. Any error in HSE06's gap passes into these energies. The electron is taken from its band's edge, though by this method it first traps itself in this crystal, by 0.32 eV, which would lower the zero-phonon line by as much.", "At a charge of +1, but for the move of the valence-band top to HSE06's, holes are bound hardly more deeply than in the perfect crystal, if at all, and may lie on the host. So that charge isn't counted. Whether a charge more positive than 0 is stable isn't known, since that turns on an energy that this method can't give.", "These numbers aren't settled, and are only for information. With the Fermi level at the valence-band top, the formation energy came out at 3.47 eV at a charge of +2 and 2.06 eV at +1. Counted from the valence-band top, the runs put the level (+1/0) at 1.01 eV.", "O₂ is taken as no richer than at 1000 K and 1 bar, and all else is at 0 K. With the Fermi level less than 3.16 eV below the conduction-band bottom its energy is below zero, so it would form until it had pushed the Fermi level back.", "The charge −1 is stable by only 0.04 eV, which is within this method's error, so it may not be stable at all. This Mg has no valence electron left to give once the defect's charge is −2, so at 0 the further holes are on the host's atoms. Only the nearest neighbours are listed, so longer bonds may be left out. HSE06 often makes so wide a gap too narrow, by a few tenths of an eV or, in the widest, by over 2 eV, so levels may lie further from one edge or both than is given, and one just inside the true gap may be missed. The edges' error also passes into the formation energies of charged states, and of those with a shallow or localised carrier."]}, "run_times": {"this_property": ["Our DFT code, r²SCAN single point, 7 runs: from 11 s (16 atoms, 48 k-points) to 88 s (80 atoms, 1 k-point, spin-polarised, charged cell) on 4 vCPUs, summing to 6.5 min.", "Our DFT code, HSE06 single point with band energies (16 atoms, 24 k-points, bands at 2 k-points): 48 s on 16 vCPUs (AMD EPYC).", "Our DFT code, r²SCAN single point with band energies (16 atoms, 96 k-points, bands at 4 k-points): 11 s on 4 vCPUs (AMD EPYC).", "Our DFT code, r²SCAN DFPT Γ-point phonons, permittivity and Born charges with their ground state (16 atoms, 48 k-points, further k-points of its own for the field's response): 34 s on 16 vCPUs (AMD EPYC).", "pydefect, finite-size charge corrections, 19 runs: 2 to 3 s each on 4 vCPUs (AMD EPYC), summing to 54 s.", "Its runs, timed or not, include those on the perfect crystal, and any on an element, but not those behind its hull of competing phases."]}}